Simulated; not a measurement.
{"series": "Scattering at Rh2Si(010), with roughness on the atoms' scale", "what_changes": "the roughness", "about": "These values are gathered from the members' own records, and the series may have further members that aren't given here. A pair of members is compared in the methods that have both. The methods disagree on it if two put it in opposite orders, each by more than any stated margin, and it's otherwise too close to tell if one is within that margin. Signs are counted likewise. A percentage is null where the mean size is within the margin. Agreement between methods doesn't show that they're right.", "quantities": [{"quantity": "drift_lost", "methods_and_checks": ["Plane-wave PAW DFT in the DFT code gave the probabilities with which the face reflects each Bloch state at the Fermi level of a half-infinite crystal into each other one. Boltzmann's equation then gave what that costs a current along the face, with the crystal's own band velocities and one mean free path for all states. Nothing is fitted. Structures were relaxed in r²SCAN (with rVV10 under a sheet), in cells about 1 nm wide, but for steps and ordered layers. A learned potential first relaxed any defects and roughness, and annealed or melted any cover that was laid at random, which may have ordered. All methods share those structures. Faces and their endings were chosen by their geometry, and not by their energies. drift_lost is 0 for a face that keeps every electron's velocity along it, and 1 for a diffuse one, and it passes 1 where electrons are turned back. One minus it is the specularity that gives a thick film the same resistivity under Fuchs' boundary condition on this crystal's own Fermi surface. That isn't the one that the free-electron formula would fit, nor the share that keeps its wavevector. The added resistivity times the thickness is for one such face on a film that is much thicker than the mean free path, and doesn't depend on that path. Both are means over the current's directions in the face, unless one is named. A point defect's cross-section is the rise in drift_lost over the flat bare face's, times the area for each defect. The atoms are frozen. Left out are roughness on scales beyond the cell, any conduction by surface states or by a covering layer itself, collisions while an electron lingers at the face, and a thin film's own quantised bands. This method missed its lab check. The main method differed from 14 measured rises in resistivity of thin single-crystal films, of 6 elemental metals, by a factor of 1.8 on average (all too low), with a guessed roughness or cover and the other face diffuse. In the one magnet it was over fourfold too low. It differed from 12 measured effects of covering or roughening a face by a factor of 2.0 on average, and on differences between one metal's covers did hardly better than predicting none. Nearly all of those measurements are from one laboratory. No compound has a firm check. Earlier calculations of scattering at faces missed too. For adsorbates in eight small cells, a cutoff of 570 eV, a thicker slab and a denser self-consistent mesh each moved drift_lost by at most 1.5%, four times the summed k-points by at most 3% (but one bare face's by 7%), and a deeper and finer relaxation by at most 6%. Cells 1.5 times as wide moved it by at most 3% for four rough faces and by +13% for an oxidised one, and raised four lone adsorbates' cross-sections by 0 to 23%. A smearing of 0.2 eV can itself change a face's reflections. Quantum wave packets, in tight-binding models fitted to DFT, were run on wide unrelaxed films 4 to 10 nm thick, with a lifetime of 15 fs. Their rise over the bulk's resistivity was the following multiple of this model's for the same finite film: 1.07 to 1.4 for rough Cu(111) and Cu(100), 1.4 to 1.6 for rough Rh(111), 1.6 to 2.4 for rough Mo(100), 0.8 to 0.9 for flat Cu(111), 1.2 to 1.3 for flat Rh(111), and 1.6 to 1.9 for flat Mo(100). On flat Cu(100) they gave a rise of 2 to 4%, where this model gives under 0.5%."], "members": [{"member": "flat and bare", "r²SCAN": 0.442, "PBEsol": 0.434, "LAK": 0.46}, {"member": "half of a further layer, on random sites", "note": "A whole layer of the conductor is 1.96 Å thick. Its own record has a doubt."}, {"member": "half of a further layer, as a strip between two straight steps", "note": "A whole layer of the conductor is 1.96 Å thick. Its steps are about 14.7 Å apart.", "r²SCAN": 0.702, "PBEsol": 0.741, "LAK": 0.699}]}]}